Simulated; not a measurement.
{"fragment": "Si", "formula": "Si", "covered_by": "Si*, 19 in the cell, or 16.2 a nm²", "face": "CoSi(100)", "about": "Part of a network of reactions for the thermal atomic layer deposition of CoSi on itself. The slab was cut from the crystal at rev-vdW-DF2's lattice (a = 4.419 Å), and is 7.5 Å thick, with its lowest 50% of atoms held and Co and Si outermost. In rev-vdW-DF2 it had the lowest surface energy, by only 1 to 3%, of 29 endings of 6 low-index faces that aren't polar, each in its smallest cell, at chemical potentials midway between those of the film's equilibria with its two neighbouring solids. In rev-vdW-DF2's tests of this slab with Cl, CO and an adatom, a finer k-mesh than the energies' moved an energy of adsorption by up to 0.008 eV (0.5%), a wider cell (where the site was the same) by 0.005 eV (0.3%), and more held layers by 0.01 eV (0.7%), where the percentages are of those energies' mean size. The clean slab has no moment in rev-vdW-DF2, but r²SCAN+rVV10 has a magnetic state that is 20 meV an atom lower, which isn't used.", "method": "Plane-wave PAW DFT in our DFT code. rev-vdW-DF2 made the structures and vibrations, from starts that learned potentials proposed, and r²SCAN+rVV10, optB88-vdW and RPBE are single points on those structures. optB88-vdW is close kin to rev-vdW-DF2, so their agreement shows little. RPBE has no dispersion, so it binds large fragments too weakly, to the slab and to each other. A star marks what is adsorbed. Energies are electronic, with no zero-point energy unless they say so. PET-MAD ran with D3 dispersion. The slab is Co48Si48, with its lowest 48 atoms held, in a cell of 1.17 nm² by 25 Å, with a dipole correction. Its k-mesh is 2×2 shifted for structures and 3×3 for energies, which are extrapolated from a Gaussian smearing of 0.2 eV. Each energy had a search for lower electronic states. rev-vdW-DF2's also tested for a magnet, and the other methods have spin only where it found one. In a bond or a structure the slab's atoms are marked (s) and the layer's (l), and z is from the slab's highest atom under the layer alone. Atoms count as bonded within 1.22 times the sum of their covalent radii plus 0.1 Å, and hollows of different stacking aren't told apart. Wavenumbers are with the slab held still, so by the reduced mass the stretch of a bond to one of its atoms is too low, by up to about half where that atom is much the lighter. The layer is held still too, so the stretch of a heavy atom's bond to one of its light atoms can be several times too low. The layer serves as the surface. Its atoms stay near their places in the lowest arrangement found in which all touch the slab, and none of the slab's moves by over about 1.8 Å. Each energy is taken against that layer alone. Whatever the equation names is added to the whole layer. Whether such a layer would form, or last at a process's temperature, isn't tested here.", "the_layer_alone_in_rev-vdW-DF2": {"copies_by_their_bonds": {"Si to 1 Co and 1 Si": 6, "Si to 2 Co and 2 Si": 3, "Si to 1 Co": 3, "Si to 1 Si": 3, "Si to 2 Co and 3 Si": 2, "Si to 1 Co and 2 Si": 1, "Si to 2 Co and 1 Si": 1}, "contacts_of_bonding_length_between_copies": {"Si–Si": 30}}, "known_errors": ["Against 9 binding energies of H, O and small molecules on Ru, Rh and Ir, derived from measurements, the mean absolute error was 0.33 eV (29% of the mean size) in rev-vdW-DF2, 0.49 (43%) in r²SCAN+rVV10, 0.33 (29%) in optB88-vdW and 0.29 (25%) in RPBE. In rev-vdW-DF2, all of them were too strong. RPBE's error is mostly that of NH₃ and two alkanes, which it binds too weakly or not at all. In rev-vdW-DF2, 7 differences between them of over 0.2 eV (0.61 on average) were 25% off, and 100% had the right sign. So rev-vdW-DF2 missed our pass mark (0.2 eV and 25%, with differences under 50% off and 85% right in sign). Trends between faces are barely tested. No measured case had a halogen, a precursor or a large ligand, or was on Mo or a compound.", "No measured case had B, Si, P, a bare cluster or a C–C scission, and the error in an energy of formation grows with each atom.", "That check is of clean faces. Among spectators only two values were checked, water's binding among O on Ru and CO's barrier to burning among O on Rh (with 0.44 of a layer, against the measured 0.5), and the mean absolute error was 0.18 eV (20% of the mean size) in rev-vdW-DF2, 0.33 (37%) in r²SCAN+rVV10, 0.18 (21%) in optB88-vdW and 0.27 (30%) in RPBE. These are too few for a pass.", "A lower arrangement may exist. A fragment that is no step's reactant has seldom had such a start.", "Of 161 random states and tops on covered faces, a search twice as long from another seed found one lower by over 0.1 eV for 29 (18%), by 1.12 eV at most, and only a higher one for 25. It found one for 1 of the 2 that had none.", "In 14 random cases with no spin in the narrower cells, VASP's r²SCAN+rVV10 gave the saddles' heights over their two ends within 0.008 eV of this program's on average (1.0% of their mean size), and 0.04 eV at worst."], "search": "The learned potential PET-MAD relaxed 32 starts. Another learned potential relaxed the lowest again, with more starts. DFT relaxed 3 of the proposed structures.", "reaction": "SiH4(g) → Si* + 2 H2(g)", "its_energy_eV": {"covered": {"r²SCAN+rVV10": -0.62, "optB88-vdW": -0.61, "RPBE": -0.37, "signs": "agree"}, "clean": {"rev-vdW-DF2": -0.31, "r²SCAN+rVV10": -0.26, "optB88-vdW": -0.15, "RPBE": -0.05}}, "rise_from_the_clean_face_eV": {"r²SCAN+rVV10": -0.36, "optB88-vdW": -0.46, "RPBE": -0.32, "signs": "agree"}, "in_rev-vdW-DF2": {"bonded": "Si to 4 Si", "bonded_on_the_clean_face": "Si to 3 Co and 2 Si", "bonds_to_the_slab_Å": {"Si1–Si(l)": [2.41, 2.48, 2.52, 2.57]}, "bader_charge_e": 0.2, "work_function_eV": {"the_layer_alone": 4.51, "with_it": 4.66}, "wavenumbers_cm-1": "212 219 257", "structure_Å": "Si1 0.00 0.00 3.54; Si(l) 2.03 1.01 2.73; Si(l) -1.41 1.65 2.27; Si(l) 0.06 -1.88 1.92; Si(l) 0.39 0.51 1.04"}, "doubts": ["Some of these results are doubtful; see the notes after them."], "notes_on_the_results": {"doubts": ["Si* moves distant atoms of the slab or the layer by up to 1.21 Å, so its energy may include a change of the face itself.", "The layer itself may not last. In rev-vdW-DF2 a structure of it in which a copy rose out of contact with the slab lay 0.44 eV lower, and was set aside."]}, "run_times": ["a search for a fragment's layers with the learned potential PET-MAD (120 atoms): 4,148 s on 16 vCPUs (AMD EPYC).", "anneals by molecular dynamics, and relaxations with a learned potential, and not DFT (115 atoms): 154 s on one shared H100.", "relaxations with a learned potential, and not DFT, 2 runs (115 to 116 atoms): 2 to 7 s each on one shared H100.", "rev-vdW-DF2 relaxation of a slab in our DFT code, 8 runs (115 to 116 atoms): 103 to 216 s each on 16 vCPUs (AMD EPYC, Intel Xeon).", "rev-vdW-DF2 single point on a slab in our DFT code, with a search for lower electronic states, 4 runs (115 to 116 atoms): 46 to 1,410 s each on 16 vCPUs (AMD EPYC, Intel Xeon).", "a search for a fragment's poses with the learned potential PET-MAD (116 atoms): 159 s on 16 vCPUs (Intel Xeon).", "r²SCAN+rVV10 single point on a slab in our DFT code, with a search for lower electronic states, 2 runs (115 to 116 atoms): 137 to 596 s each on 16 vCPUs (AMD EPYC, Intel Xeon).", "optB88-vdW single point on a slab in our DFT code, with a search for lower electronic states, 2 runs (115 to 116 atoms): 50 to 53 s each on 16 vCPUs (AMD EPYC).", "RPBE single point on a slab in our DFT code, with a search for lower electronic states, 2 runs (115 to 116 atoms): 49 to 52 s each on 16 vCPUs (AMD EPYC).", "rev-vdW-DF2 force constants of an adsorbate by finite differences in our DFT code (116 atoms): 140 s on 16 vCPUs (Intel Xeon)."]}